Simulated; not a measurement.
{"formula": "MnNb4O12", "space_group": "P1", "property": "band gap and magnetic moments under pressure", "method": {"name": "r²SCAN+U (U = 1.7 eV on Mn), from cells of slightly less and more volume with the shape and atoms relaxed, at 0 K", "program": "dft", "known_error": "In our tests of r²SCAN on nine mostly stiff crystals without moments, the gap's dE/d ln V was on average 1.0 eV from the measured one and its dE/dP 7 meV per GPa, though a soft crystal's error per GPa can be many times that, and those tests say nothing of a magnet's slopes."}, "notes": ["The remaining notes are on the crystal's structure and ground state.", "In our tests on oxides, the gap in r²SCAN with a U missed measured ones by 0.5 eV on average, and was about as often too wide as too narrow.", "r²SCAN+U can choose the wrong magnetic order, or give one to a crystal that really has none."], "structure": {"cell": {"a": 5.067, "b": 5.544, "c": 7.592, "alpha": 83.86, "beta": 88.9, "gamma": 89.72}, "sites": [["Mn", "1a", 0.0003, -0.001, 0.0002], ["Nb", "1a", 0.0119, 0.6032, 0.7944], ["Nb", "1a", 0.4707, 0.1175, 0.2945], ["Nb", "1a", 0.5098, 0.1384, 0.7801], ["Nb", "1a", 0.9732, 0.6076, 0.3171], ["O", "1a", 0.1029, 0.6827, 0.0587], ["O", "1a", 0.1865, 0.9547, 0.7784], ["O", "1a", 0.1899, 0.3416, 0.3588], ["O", "1a", 0.2998, 0.8417, 0.3687], ["O", "1a", 0.3232, 0.138, 0.055], ["O", "1a", 0.3353, 0.4616, 0.7553], ["O", "1a", 0.6047, 0.1281, 0.5534], ["O", "1a", 0.6851, 0.4496, 0.2565], ["O", "1a", 0.7236, 0.8578, 0.8804], ["O", "1a", 0.8155, 0.9711, 0.2159], ["O", "1a", 0.8363, 0.3024, 0.8892], ["O", "1a", 0.8769, 0.6437, 0.5706]], "relaxed_in": "r²SCAN+U (U = 1.7 eV on Mn)", "starting_structure": "a calculated one from the Materials Project"}, "values": {"gap_slope_with_pressure_meV_per_GPa": 40.3, "gap_slope_with_log_volume_eV": -3.52, "least_direct_gap_slope_with_log_volume_eV": null, "log_moment_slope_with_log_volume": 0.3, "hydrostatic_bulk_modulus_GPa": 87.4}, "ground_state": {"method": "r²SCAN+U", "program": "dft", "energy_above_hull_meV_per_atom": 53, "band_gap_eV": 2.34, "magnetic_order": "antiferromagnetic"}, "notes_on_the_results": {"notes": ["With 2% less and more volume (steps of 0.02 in ln V), and the shape and atoms relaxed, in the same magnetic order, the pressure changes by +1.80 and −1.69 GPa, which is a bulk modulus of 87.4 GPa. Each 1% of volume changes a by 0.39%, b by 0.25% and c by 0.33%, and the angles too.", "The r²SCAN+U gap changes by +70 meV when squeezed and by −70 meV when stretched, so dE/d ln V is −3.52 eV and dE/dP is 40.3 meV per GPa.", "The least direct gap is given no slope, since the cell folds the bands of a smaller one.", "The integral of the spin density's size, which is 0.20 μB per atom, changes by −0.58% when squeezed and by +0.62% when stretched, so d ln m/d ln V is 0.30."]}, "run_times": {"this_property": ["r²SCAN+U relaxation in a fixed cell, 11 runs (34 atoms, 100 k-points, spin-polarised): from 3.3 min (5 steps) to 13 min (6 steps) on 16 vCPUs (Intel Xeon), summing to 86 min.", "r²SCAN+U single point with band energies, 3 runs (34 atoms, 100 k-points, spin-polarised): from 2.2 min (bands at 56 k-points) to 2.9 min (bands at 55 k-points) on 16 vCPUs (Intel Xeon), summing to 7.7 min.", "Together these used 25 vCPU-hours."]}}